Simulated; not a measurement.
{"formula": "Fe4SnSb12", "space_group": "Im-3", "property": "Mössbauer parameters", "of": {"nucleus": "119Sn"}, "method": {"name": "r²SCAN", "program": "dft", "known_error": "In our tests its isomer shifts missed 27 measured ones by 0.12 mm/s on average, and its splittings were typically a quarter off, and too large for tin(II)."}, "notes": ["The parameters are for atoms at rest. Velocities are for the γ ray of 23.87 keV.", "The hyperfine field rests on the calculated magnetic order, leaves out its orbital and dipolar parts, and isn't given as a value. At Sb in Pd₂MnSb it was 15% too large (Phys. Rev. C 13, OSTI 7362589).", "The isomer shift is against CaSnO₃ or SnO₂, from the density at the nucleus by a straight line that is fitted to the measured shifts of 27 sites. How well it ranks similar crystals hasn't been tested.", "The values leave out spin–orbit coupling.", "The remaining notes are on the crystal's structure and ground state.", "r²SCAN puts the magnetic metals Cr, Fe and Co too low in energy beside many of their compounds, so one that has been made can seem unstable, most of all where that element is among its competing phases.", "r²SCAN can give a metal moments that are too large, or that the real one lacks, and can choose the wrong order."], "structure": {"cell": {"a": 9.247}, "sites": [["Fe", "8c", 0.25, 0.25, 0.25], ["Sn", "2a", 0, 0, 0], ["Sb", "24g", 0, 0.1578, 0.3361]], "relaxed_in": "r²SCAN", "starting_structure": "a calculated one from the Alexandria database"}, "values": {"sites": {"Sn": {"isomer_shift_mm_per_s": 3.37, "quadrupole_splitting_mm_per_s": 0, "contact_hyperfine_field_T": null}}}, "ground_state": {"method": "r²SCAN", "program": "dft", "energy_above_hull_meV_per_atom": 87, "magnetic_order": "antiferromagnetic"}, "notes_on_the_results": {"notes": ["At Sn the calculation gives a contact hyperfine field of zero.", "By Löwdin's projections, Sn's valence shell holds 1.86 s and 2.01 p electrons. These counts move charge from anions to cations, so they compare only between sites with like neighbours, and to about 0.03 electron. In a few test crystals an s electron was worth about +3.6 mm/s of shift, and a p electron −0.4."]}, "run_times": {"this_property": ["r²SCAN single point with electric field gradients, 2 runs (34 atoms, spin-polarised): 51 s (5×5×5 k-mesh) and 67 s (128 k-points) on 16 vCPUs (AMD EPYC).", "r²SCAN single point (34 atoms, 108 k-points, spin-polarised): 85 s on 16 vCPUs (AMD EPYC).", "Together these used 54 vCPU-minutes."]}}